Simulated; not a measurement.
{"formula": "MgTaN2", "space_group": "I4_1/amd", "property": "phonon spectrum", "method": {"name": "harmonic phonons by finite displacements in r²SCAN", "program": "The DFT code for the forces and phonopy 4.13 for the interpolation, with our own scripts for the force constants and sums", "known_error": "In our tests on crystals that r²SCAN makes metals without moments, the entropy at 298 K was typically 2% from the measured one and at worst 13% too low (13 crystals), the highest optical frequency at Γ, without any longitudinal shift, typically 4% and at worst 14% (14), and the zone's boundary wasn't tested."}, "notes": ["The force constants are from frozen waves at 10 distinct wavevectors, on a superlattice that is at least 12 Å across.", "The electrons are smeared by 0.15 eV, which weakens any anomaly that comes from the Fermi surface.", "The sums over the modes are given whether or not the crystal survives to each temperature, and leave out anharmonicity, thermal expansion and the electrons' part.", "The k-points can move a metal's low modes far: in our tests a denser mesh raised one by half in one metal, and made a large imaginary one real in another.", "An instability that the Fermi surface causes between the calculated wavevectors could be missed, as could a weak one to a uniform strain.", "The Debye temperature is that of a Debye spectrum with the same mean frequency, and can lie far from the usual one, which rests on the sound waves.", "The dispersion's lines are in the reciprocal axes of the conventional cell, and run from Γ up to the wave that doubles the primitive cell. A point with * is interpolated, which is least sure for the lowest branches, and can make a real mode imaginary.", "Wavevectors q are in the reciprocal axes of the conventional cell.", "The values leave out spin–orbit coupling."], "caution": "The crystal's structure or ground state is in some doubt; see the notes after the results.", "structure": {"origin_choice": 2, "cell": {"a": 4.287, "c": 8.845}, "sites": [["Mg", "4a", 0, 0.75, 0.125], ["Ta", "4b", 0, 0.25, 0.375], ["N", "8e", 0, 0.25, 0.1236]], "relaxed_in": "r²SCAN", "starting_structure": "a calculated one from the Materials Project"}, "values": {"has_imaginary_modes": false, "highest_frequency_cm-1": 663, "optical_frequencies_at_gamma_cm-1": [105, 152, 152, 275, 302, 302, 343, 350, 350, 470, 470, 497, 498, 498, 580, 583, 583, 585, 585, 585, 591], "frequencies_at_zone_boundary_cm-1": {"q = (1/2, 1/2, 0)": [87, 87, 95, 95, 123, 123, 298, 298, 390, 390, 401, 401, 457, 457, 488, 488, 497, 497, 536, 536, 629, 629, 657, 657], "q = (1/2, 0, 1/2)": [102, 112, 116, 127, 134, 143, 291, 311, 320, 360, 385, 388, 468, 468, 496, 502, 523, 558, 573, 585, 585, 589, 596, 604], "q = (0, 0, 1)": [119, 119, 131, 131, 153, 153, 296, 296, 309, 309, 340, 340, 478, 478, 480, 480, 526, 526, 572, 572, 595, 595, 595, 595]}, "dispersion_cm-1": {"(ζ, 0, 0)": {"ζ = 0": [0, 0, 0, 105, 152, 152, 275, 302, 302, 343, 350, 350, 470, 470, 497, 498, 498, 580, 583, 583, 585, 585, 585, 591], "ζ = 1/4*": [76, 83, 97, 108, 155, 157, 279, 309, 315, 350, 355, 376, 470, 481, 490, 513, 541, 565, 570, 572, 576, 582, 601, 604], "ζ = 1/2": [91, 107, 124, 129, 144, 145, 289, 314, 321, 358, 388, 388, 464, 476, 496, 503, 530, 553, 555, 575, 590, 600, 603, 606], "ζ = 3/4*": [118, 129, 131, 136, 138, 174, 299, 304, 314, 340, 346, 372, 485, 494, 499, 516, 517, 540, 564, 565, 569, 593, 602, 607], "ζ = 1": [119, 119, 131, 131, 153, 153, 296, 296, 309, 309, 340, 340, 478, 478, 480, 480, 526, 526, 572, 572, 595, 595, 595, 595]}, "(ζ, ζ, 0)": {"ζ = 0": [0, 0, 0, 105, 152, 152, 275, 302, 302, 343, 350, 350, 470, 470, 497, 498, 498, 580, 583, 583, 585, 585, 585, 591], "ζ = 1/8*": [56, 60, 92, 99, 153, 163, 276, 304, 312, 346, 357, 362, 479, 479, 484, 521, 535, 564, 573, 573, 575, 577, 599, 603], "ζ = 1/4": [81, 100, 104, 123, 145, 166, 280, 307, 340, 357, 374, 388, 468, 473, 484, 521, 543, 544, 559, 565, 586, 603, 620, 626], "ζ = 3/8*": [76, 99, 109, 121, 128, 137, 287, 306, 373, 376, 390, 407, 464, 469, 471, 490, 514, 517, 541, 553, 620, 627, 631, 661], "ζ = 1/2": [87, 87, 95, 95, 123, 123, 298, 298, 390, 390, 401, 401, 457, 457, 488, 488, 497, 497, 536, 536, 629, 629, 657, 657]}, "(0, 0, ζ)": {"ζ = 0": [0, 0, 0, 105, 152, 152, 275, 302, 302, 343, 350, 350, 470, 470, 497, 498, 498, 580, 583, 583, 585, 585, 585, 591], "ζ = 1/4*": [38, 38, 63, 117, 151, 151, 276, 300, 300, 340, 349, 349, 471, 471, 495, 495, 503, 571, 577, 577, 577, 591, 591, 600], "ζ = 1/2": [74, 74, 113, 138, 147, 147, 281, 297, 297, 333, 347, 347, 474, 474, 488, 488, 514, 554, 573, 573, 574, 595, 595, 603], "ζ = 3/4*": [103, 103, 140, 140, 142, 152, 292, 296, 296, 323, 342, 342, 476, 476, 482, 482, 519, 538, 572, 572, 583, 595, 595, 602], "ζ = 1": [119, 119, 131, 131, 153, 153, 296, 296, 309, 309, 340, 340, 478, 478, 480, 480, 526, 526, 572, 572, 595, 595, 595, 595]}}, "density_of_states": {"bin_width_cm-1": 40, "percent_of_modes": [0, 1, 10, 13, 1, 0, 0, 9, 6, 9, 1, 6, 12, 10, 10, 10, 1]}, "mean_frequency_cm-1": 389, "mean_frequency_by_element_cm-1": {"Mg": 353, "Ta": 137, "N": 533}, "debye_temperature_of_the_mean_frequency_K": 746, "widest_gap_cm-1": 101, "branch_groups": [{"branches": 6, "range_cm-1": [0, 174], "kinetic_energy_percent": {"Ta": 94}}, {"branches": 6, "range_cm-1": [275, 408], "kinetic_energy_percent": {"Mg": 87}}, {"branches": 12, "range_cm-1": [457, 663], "kinetic_energy_percent": {"N": 94}}], "zero_point_energy_meV_per_atom": 72.3, "vibrational_free_energy_meV_per_atom": {"50 K": 72, "100 K": 71, "200 K": 63, "298 K": 49, "600 K": -29, "1000 K": -188}, "vibrational_entropy_J_per_K_mol_atoms": {"50 K": 1.0, "100 K": 4.0, "200 K": 10.8, "298 K": 17.2, "600 K": 31.8, "1000 K": 43.9}, "isochoric_heat_capacity_J_per_K_mol_atoms": {"50 K": 2.6, "100 K": 6.4, "200 K": 13.7, "298 K": 18.3, "600 K": 22.9, "1000 K": 24.2}, "isochoric_specific_heat_at_298_K_J_per_g_K": 0.313, "mean_on_site_force_constant_N_per_m": {"Mg": 187, "Ta": 255, "N": 240}, "rms_displacement_along_one_axis_at_298_K_Å": {"Mg": 0.062, "Ta": 0.055, "N": 0.059}, "rms_displacement_along_one_axis_at_0_K_Å": {"Mg": 0.046, "Ta": 0.028, "N": 0.049}, "rms_displacement_by_axis_at_298_K_Å": {"Mg": {"c": 0.068, "perpendicular to c": 0.058}, "Ta": {"c": 0.056, "perpendicular to c": 0.054}, "N": {"c": 0.062, "perpendicular to c": 0.057}}}, "ground_state": {"method": "r²SCAN", "program": "dft", "energy_above_hull_meV_per_atom": 72, "magnetic_order": "none"}, "notes_on_the_results": {"notes": ["The zone's boundary is listed only where a wave doubles the cell. The softest mode there has 89% of its kinetic energy on Ta, and moves the atoms mostly perpendicular to c. Ta moves furthest.", "The remaining notes are on the crystal's structure and ground state.", "Learned potentials relaxed some other structures of this formula and put them higher, and DFT didn't calculate them, so one may still be lower."]}, "run_times": {"this_property": ["r²SCAN single point (8 atoms, 1,024 k-points): 7 s on 4 vCPUs (Intel Xeon 6975P-C).", "r²SCAN single point, 41 runs: from 19 s (8 atoms, 1,024 k-points) to 3.1 min (32 atoms, 256 k-points) on 16 vCPUs (Intel Xeon), summing to 57 min.", "phonopy, phonon spectrum and thermal properties from given force constants (8 atoms): 3 s on 4 vCPUs (AMD EPYC).", "phonopy, phonon density of states from given force constants (8 atoms): 2 s on 4 vCPUs (AMD EPYC).", "phonopy, phonon dispersion from given force constants (8 atoms): 2 s on 4 vCPUs (AMD EPYC).", "Together these used 15 vCPU-hours."]}}